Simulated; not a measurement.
{"formula": "Pd2Au3In", "space_group": "Fddd", "property": "optical response and colour of a metal", "method": {"name": "r²SCAN", "program": "dft", "known_error": "In our tests on 21 metals, its reflectance near 633 nm missed the measured one by 4 percentage points in the median, but by 19 to 28 in copper, TiN and AuAl₂, and in an earlier test by 38 in VN."}, "notes": ["The spectrum is that of independent particles, without local fields or spin–orbit coupling. The free electrons' damping isn't calculated, but taken as 0.1 eV. The transitions between bands are smeared by 0.1 eV, and their lifetimes, which would smooth peaks and dips, are left out.", "A reflectance is a flat surface's at normal incidence, and the colour is that of its mirror reflection in daylight. They and ε are means over polarisations. The film is free-standing and has that mean ε, and the sunlight is AM1.5G. The sphere is far smaller than the wavelength, and a value for a range is a mean over photon energy.", "r²SCAN puts the filled d bands of Au too high, so any transitions from them begin too low, in a true metal by some tenths of an eV.", "The lowest plasmon is taken as the first energy at which ε₁ rises through zero with an ε₂ under 2, or under 5 if that zero is sharp."], "structure": {"origin_choice": 2, "cell": {"a": 5.819, "b": 8.067, "c": 17.35}, "sites": [["Pd", "16g", 0.125, 0.125, 0.4571], ["Au", "8a", 0.125, 0.125, 0.125], ["Au", "16g", 0.125, 0.125, 0.2907], ["In", "8b", 0.125, 0.125, 0.625]], "relaxed_in": "r²SCAN", "starting_structure": "a calculated one from the Alexandria database"}, "values": {"unscreened_plasma_energy_of_free_electrons_eV": 7.04, "least_unscreened_plasma_energy_over_polarisations_eV": 6.22, "polarisation_of_plasmon_and_onset": "along b", "lowest_plasmon_eV": null, "interband_onset_eV": null, "reflectance_percent": {"450 nm": 46, "550 nm": 54, "633 nm": 61, "650 nm": 62}, "permittivity_at_633_nm": {"ε1": -7.3, "ε2": 10}, "interband_ε2": {"0.5 eV": 43, "0.75 eV": 27, "1 eV": 12, "1.25 eV": 7.4, "1.5 eV": 7.7, "2 eV": 9.7, "3 eV": 9.0, "5 eV": 5.6}, "plasmonic_quality_−ε1/ε2_at_633_nm": 0.7, "colour_CIELAB": {"L*": 79, "a*": 2, "b*": 9, "C*": 9}, "sunlight_absorbed_by_an_opaque_piece_percent": 30, "daylight_through_a_10_nm_film_percent": 39, "width_of_hyperbolic_range_eV": 0.0, "absorption_of_a_small_sphere_in_water_um2_per_um3": {"400 to 700 nm": 26, "700 to 1350 nm": 4.6}, "mean_interband_ε2_from_800_to_2500_nm": 17}, "ground_state": {"method": "r²SCAN", "program": "dft", "energy_above_hull_meV_per_atom": 44, "magnetic_order": "none"}, "notes_on_the_results": {"notes": ["The free electrons' plasma energy is 7.04 eV (6.2 along a, 7.6 along b and 7.2 along c). The plasmon is given for light polarised along b, where the crystal conducts best. That polarisation's ε₁ first rises through zero at 5.37 eV, but with an ε₂ of 5.4 that is too damped to count as a plasmon. That polarisation has no plasmon up to 24 eV.", "Up to 8 eV, the mean ε₂ of the transitions between bands has a local peak of 9.9 at 1.9 eV. For light polarised along b, the ε₂ of the transitions between bands is already over 1 at 0.3 eV, the lowest energy that is looked at, so no onset is given.", "At 633 nm, depending on the polarisation, it reflects 57% along a, 63% along b and 63% along c, a contrast of 6 points.", "The absorption of a small sphere of it in water has no strong, clear peak between 0.5 and 5 eV, but rises to 71 μm² per μm³ by 5 eV. The sphere's plasmon needs ε₁ near −3.5 and a small ε₂.", "From 5.62 eV to 7.36 eV, ε₁ is negative for one polarisation and positive for another, and that is the widest of several such stretches. But to count as hyperbolic it has to be larger in size than ε₂ in both, and no such range is 0.05 eV wide. Within that stretch it comes nearest at 6.75 eV, where ε is −0.15 + 4.7i along a, −0.27 + 4.7i along b and 0.26 + 4.6i along c."]}, "run_times": {"this_property": ["r²SCAN single point with independent-particle optics (12 atoms, 288 k-points, 144-point k-mesh for the optics, 190 bands, k·p interpolation between the k-points): 4.3 min on 4 vCPUs (Intel Xeon)."]}}